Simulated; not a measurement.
{"formula": "CaMg8Ag4", "space_group": "I4/mmm", "property": "Bader charges", "method": {"name": "r²SCAN, with Bader's analysis of the density", "program": "our DFT code", "known_error": "In our tests on over 100 crystals, our DFT code's and VASP's mean charges of an element differed by 0.01 e in the median, and by about 0.3 e at most, in perchlorates, where our DFT code's match a calculation with all the electrons."}, "notes": ["Sites are numbered by element in the order of the structure's list, and are given only where an element's atoms differ by 0.05 e or more.", "A Bader charge is not an oxidation state: in a salt it's usually smaller, and in an alloy it also counts how the atoms share the space.", "Our own script averages the atoms' charges, and gives any maximum of the density on a bond between two like atoms of a non-metal or metalloid to those atoms.", "Electrons between the atoms, as in an electride, count as an atom's unless the density has a maximum there."], "structure": {"cell": {"a": 9.82, "c": 5.667}, "sites": [["Ca", "2a", 0, 0, 0], ["Mg", "8i", 0.3442, 0, 0], ["Mg", "8j", 0.2824, 0.5, 0], ["Ag", "8f", 0.25, 0.25, 0.25]], "relaxed_in": "r²SCAN", "starting_structure": "a calculated one from the Alexandria database"}, "values": {"mean_charges_e": {"Ca": 1.34, "Mg": 1.14, "Ag": -2.62}, "charges_of_unlike_sites_e": {"Mg1": 1.09, "Mg2": 1.2}, "mean_basin_volumes_Å3": {"Ca": 16.4, "Mg": 11.1, "Ag": 42.1}}, "ground_state": {"method": "r²SCAN", "program": "our DFT code", "energy_above_hull_meV_per_atom": 11, "magnetic_order": "none"}, "run_times": {"this_property": ["Our DFT code, r²SCAN single point with Bader charges (13 atoms, 320 k-points): 35 s on 4 vCPUs (AMD EPYC)."]}}